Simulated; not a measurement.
{"material": "amorphous Al₀.₉Ca₀.₁O₁.₄₅ on 4H-SiC", "family": "amorphous insulators on GaN and silicon carbide", "design": {"channel": "4H-SiC", "host": "Al", "guest": "Ca", "share": 0.1, "nitrogen": 0}, "what": "one periodic stack of amorphous Al₀.₉Ca₀.₁O₁.₄₅ and 4H-SiC(0001), with two interfaces", "formula": "Al42Ca5C120H24O80Si120", "method": "Quenched from the melt with the learned potential PET-MAD, and partly relaxed in r²SCAN with the channel's inner planes held. The barriers use this stack's line-up, HSE06 edges for the channel, and dielectric-dependent PBE0 edges for the vibrating glass. The channel is two mirrored halves, whose backs are capped with hydrogen and face each other across a gap.", "check_against_measurements": {"summary": "Barriers for holes were compared with 18 photoemission values from three groups, mostly of simple oxides on GaN. A change of insulator within one group's values was 0.63 eV off, against 1.03 eV for predicting no change, but among the metal oxides alone it was hardly better than predicting no change. Barriers for electrons failed the same check (1.6 eV off, no better than no change), and oxynitrides, the interface's own dipole and the other properties are unchecked.", "properties": {"barrier for holes": {"bar": "missed, with an error in a change of 0.63 eV, where 0.5 was allowed and predicting no change gives 1.03", "least_change_taken_as_resolved": "0.65 eV"}}, "failed": {"barrier for electrons": "an error in a change of 1.63 eV, against a bar of 0.50 and 1.60 for predicting no change"}}, "known_limit": "Against 12 measured cases on GaN and SiC, ten of this method's conduction edges were within about 0.8 eV, as often high as low. MgO's was about 3 eV too low, and that of an oxide of Al and Ti 1.5 eV too high. So a change in the barrier for electrons between insulators was no better than predicting none.", "caveats": ["By our own rule, a cell is partly crystallised if its cations' strongest Bragg peak is over half a perfect crystal's. Glassy ones have 0.15 to 0.4 of it, and some lie between.", "The hybrid's gaps of these glasses can miss those of real films by about 2 eV either way. Silica's is 9.9 eV against a measured 8.9 (Afanas'ev and Stesmans, 2000), and MgO's barriers on GaN are 2.3 eV for holes and 0.1 for electrons, against a measured 1.2 and 2.8 (Supardan and colleagues, 2019)."], "against_photoemission": "This very pair wasn't compared. In the check's Al₂O₃ on 4H-SiC, the insulator's conduction edge over the channel's valence edge is 0.82 eV below one group's measured value, and the barrier for holes is 0.71 eV above one group's measured value. This design may miss by another amount.", "quench_ps": 13.8, "partly_crystallised": false, "strongest_bragg_peak_of_the_cations": 0.287, "barriers_ev": {"electrons": 1.035, "holes": 2.907}, "r2scan_gap_at_one_k_point_ev": 2.817, "largest_force_left_ev_angstrom": 0.109, "structure_from_learned_potential": {"lattice_angstrom": [[9.228, 5.328, 0.0], [-9.228, 5.328, 0.0], [0.0, 0.0, 45.853]], "sites_fractional": [["Si", 0.0019, 0.4966, 0.5979], ["Si", 0.1668, 0.8371, 0.5997], ["Si", 0.9999, 0.9974, 0.5962], ["Si", 0.1668, 0.3296, 0.5978], ["Si", 0.3331, 0.6673, 0.5989], ["Si", 0.3395, 0.1659, 0.5988], ["Si", 0.501, 0.5018, 0.5979], ["Si", 0.6667, 0.8343, 0.5962], ["Si", 0.5046, 0.9995, 0.5979], ["Si", 0.6687, 0.3349, 0.5967], ["Si", 0.8314, 0.6614, 0.5992], ["Si", 0.8387, 0.1722, 0.5954], ["C", 0.1672, 0.6692, 0.5855], ["C", 0.3371, 0.9993, 0.5847], ["C", 0.1702, 0.1631, 0.5847], ["C", 0.3329, 0.5001, 0.5847], ["C", 0.5, 0.8328, 0.5841], ["C", 0.5011, 0.3341, 0.5841], ["C", 0.6685, 0.6678, 0.5843], ["C", 0.8353, 0.0006, 0.5831], ["C", 0.6676, 0.1674, 0.5837], ["C", 0.835, 0.499, 0.584], ["C", 0.998, 0.83, 0.5847], ["C", 0.0048, 0.3345, 0.5825], ["Si", 0.1668, 0.6674, 0.5436], ["Si", 0.3339, 0.9997, 0.5432], ["Si", 0.1676, 0.166, 0.543], ["Si", 0.3329, 0.5002, 0.5432], ["Si", 0.4994, 0.8331, 0.5427], ["Si", 0.4998, 0.3333, 0.5429], ["Si", 0.6671, 0.6668, 0.5429], ["Si", 0.8339, 0.9999, 0.5422], ["Si", 0.6663, 0.1668, 0.5425], ["Si", 0.8336, 0.4999, 0.5428], ["Si", 0.9993, 0.8322, 0.5431], ["Si", 0.0012, 0.334, 0.5422], ["C", 0.1667, 0.5, 0.5291], ["C", 0.3333, 0.8333, 0.5291], ["C", 0.1667, 1.0, 0.5291], ["C", 0.3333, 0.3333, 0.5291], ["C", 0.5, 0.6667, 0.5291], ["C", 0.5, 0.1667, 0.5291], ["C", 0.6667, 0.5, 0.5291], ["C", 0.8333, 0.8333, 0.5291], ["C", 0.6667, 1.0, 0.5291], ["C", 0.8333, 0.3333, 0.5291], ["C", 0.0, 0.6667, 0.5291], ["C", 0.0, 0.1667, 0.5291], ["Si", 0.1667, 0.5, 0.4878], ["Si", 0.3333, 0.8333, 0.4878], ["Si", 0.1667, 1.0, 0.4878], ["Si", 0.3333, 0.3333, 0.4878], ["Si", 0.5, 0.6667, 0.4878], ["Si", 0.5, 0.1667, 0.4878], ["Si", 0.6667, 0.5, 0.4878], ["Si", 0.8333, 0.8333, 0.4878], ["Si", 0.6667, 1.0, 0.4878], ["Si", 0.8333, 0.3333, 0.4878], ["Si", 0.0, 0.6667, 0.4878], ["Si", 0.0, 0.1667, 0.4878], ["C", 0.1667, 0.6667, 0.4741], ["C", 0.3333, 0.0, 0.4741], ["C", 0.1667, 0.1667, 0.4741], ["C", 0.3333, 0.5, 0.4741], ["C", 0.5, 0.8333, 0.4741], ["C", 0.5, 0.3333, 0.4741], ["C", 0.6667, 0.6667, 0.4741], ["C", 0.8333, 0.0, 0.4741], ["C", 0.6667, 0.1667, 0.4741], ["C", 0.8333, 0.5, 0.4741], ["C", 0.0, 0.8333, 0.4741], ["C", 0.0, 0.3333, 0.4741], ["Si", 0.1667, 0.6667, 0.4329], ["Si", 0.3333, 0.0, 0.4329], ["Si", 0.1667, 0.1667, 0.4329], ["Si", 0.3333, 0.5, 0.4329], ["Si", 0.5, 0.8333, 0.4329], ["Si", 0.5, 0.3333, 0.4329], ["Si", 0.6667, 0.6667, 0.4329], ["Si", 0.8333, 0.0, 0.4329], ["Si", 0.6667, 0.1667, 0.4329], ["Si", 0.8333, 0.5, 0.4329], ["Si", 0.0, 0.8333, 0.4329], ["Si", 0.0, 0.3333, 0.4329], ["C", 1.0, 0.5, 0.4193], ["C", 0.1667, 0.8333, 0.4193], ["C", 0.0, 0.0, 0.4193], ["C", 0.1667, 0.3333, 0.4193], ["C", 0.3333, 0.6667, 0.4193], ["C", 0.3333, 0.1667, 0.4193], ["C", 0.5, 0.5, 0.4193], ["C", 0.6667, 0.8333, 0.4193], ["C", 0.5, 1.0, 0.4193], ["C", 0.6667, 0.3333, 0.4193], ["C", 0.8333, 0.6667, 0.4193], ["C", 0.8333, 0.1667, 0.4193], ["Si", 1.0, 0.5, 0.378], ["Si", 0.1667, 0.8333, 0.378], ["Si", 0.0, 0.0, 0.378], ["Si", 0.1667, 0.3333, 0.378], ["Si", 0.3333, 0.6667, 0.378], ["Si", 0.3333, 0.1667, 0.378], ["Si", 0.5, 0.5, 0.378], ["Si", 0.6667, 0.8333, 0.378], ["Si", 0.5, 1.0, 0.378], ["Si", 0.6667, 0.3333, 0.378], ["Si", 0.8333, 0.6667, 0.378], ["Si", 0.8333, 0.1667, 0.378], ["C", 0.1667, 0.6667, 0.3643], ["C", 0.3333, 0.0, 0.3643], ["C", 0.1667, 0.1667, 0.3643], ["C", 0.3333, 0.5, 0.3643], ["C", 0.5, 0.8333, 0.3643], ["C", 0.5, 0.3333, 0.3643], ["C", 0.6667, 0.6667, 0.3643], ["C", 0.8333, 0.0, 0.3643], ["C", 0.6667, 0.1667, 0.3643], ["C", 0.8333, 0.5, 0.3643], ["C", 0.0, 0.8333, 0.3643], ["C", 0.0, 0.3333, 0.3643], ["H", 0.1667, 0.6667, 0.3409], ["H", 0.3333, 0.0, 0.3409], ["H", 0.1667, 0.1667, 0.3409], ["H", 0.3333, 0.5, 0.3409], ["H", 0.5, 0.8333, 0.3409], ["H", 0.5, 0.3333, 0.3409], ["H", 0.6667, 0.6667, 0.3409], ["H", 0.8333, 0.0, 0.3409], ["H", 0.6667, 0.1667, 0.3409], ["H", 0.8333, 0.5, 0.3409], ["H", 0.0, 0.8333, 0.3409], ["H", 0.0, 0.3333, 0.3409], ["Si", 0.9996, 0.505, 0.9991], ["Si", 0.1657, 0.8371, 0.9998], ["Si", 0.0042, 0.0137, 0.0004], ["Si", 0.1688, 0.3429, 0.9995], ["Si", 0.3346, 0.6749, 0.0007], ["Si", 0.3348, 0.1667, 0.002], ["Si", 0.4983, 0.5022, 0.0013], ["Si", 0.6695, 0.8415, 0.9986], ["Si", 0.5029, 0.0053, 0.9983], ["Si", 0.6684, 0.3404, 0.9993], ["Si", 0.8333, 0.6796, 0.999], ["Si", 0.8292, 0.1678, 0.9998], ["C", 0.1653, 0.6704, 0.0136], ["C", 0.3339, 0.0003, 0.0136], ["C", 0.1721, 0.1768, 0.014], ["C", 0.3343, 0.5061, 0.0141], ["C", 0.5021, 0.8395, 0.0134], ["C", 0.5013, 0.3363, 0.0136], ["C", 0.6642, 0.6706, 0.0131], ["C", 0.835, 0.005, 0.0141], ["C", 0.6662, 0.1735, 0.0134], ["C", 0.8336, 0.5078, 0.0123], ["C", 0.0017, 0.8422, 0.0133], ["C", 0.9991, 0.337, 0.0125], ["Si", 0.1663, 0.6672, 0.0548], ["Si", 0.3335, 0.9994, 0.0549], ["Si", 0.1674, 0.1686, 0.0551], ["Si", 0.3335, 0.501, 0.0552], ["Si", 0.5007, 0.8347, 0.0545], ["Si", 0.5005, 0.3337, 0.0552], ["Si", 0.6662, 0.6677, 0.0547], ["Si", 0.8334, 0.0005, 0.0549], ["Si", 0.6664, 0.1678, 0.0546], ["Si", 0.8334, 0.5012, 0.0543], ["Si", 0.0001, 0.8348, 0.0546], ["Si", 0.9997, 0.3338, 0.0544], ["C", 0.1667, 0.5, 0.0685], ["C", 0.3333, 0.8333, 0.0685], ["C", 0.1667, 1.0, 0.0685], ["C", 0.3333, 0.3333, 0.0685], ["C", 0.5, 0.6667, 0.0685], ["C", 0.5, 0.1667, 0.0685], ["C", 0.6667, 0.5, 0.0685], ["C", 0.8333, 0.8333, 0.0685], ["C", 0.6667, 1.0, 0.0685], ["C", 0.8333, 0.3333, 0.0685], ["C", 0.0, 0.6667, 0.0685], ["C", 0.0, 0.1667, 0.0685], ["Si", 0.1667, 0.5, 0.1098], ["Si", 0.3333, 0.8333, 0.1098], ["Si", 0.1667, 1.0, 0.1098], ["Si", 0.3333, 0.3333, 0.1098], ["Si", 0.5, 0.6667, 0.1098], ["Si", 0.5, 0.1667, 0.1098], ["Si", 0.6667, 0.5, 0.1098], ["Si", 0.8333, 0.8333, 0.1098], ["Si", 0.6667, 1.0, 0.1098], ["Si", 0.8333, 0.3333, 0.1098], ["Si", 0.0, 0.6667, 0.1098], ["Si", 0.0, 0.1667, 0.1098], ["C", 0.1667, 0.6667, 0.1236], ["C", 0.3333, 0.0, 0.1236], ["C", 0.1667, 0.1667, 0.1236], ["C", 0.3333, 0.5, 0.1236], ["C", 0.5, 0.8333, 0.1236], ["C", 0.5, 0.3333, 0.1236], ["C", 0.6667, 0.6667, 0.1236], ["C", 0.8333, 0.0, 0.1236], ["C", 0.6667, 0.1667, 0.1236], ["C", 0.8333, 0.5, 0.1236], ["C", 0.0, 0.8333, 0.1236], ["C", 0.0, 0.3333, 0.1236], ["Si", 0.1667, 0.6667, 0.1647], ["Si", 0.3333, 0.0, 0.1647], ["Si", 0.1667, 0.1667, 0.1647], ["Si", 0.3333, 0.5, 0.1647], ["Si", 0.5, 0.8333, 0.1647], ["Si", 0.5, 0.3333, 0.1647], ["Si", 0.6667, 0.6667, 0.1647], ["Si", 0.8333, 0.0, 0.1647], ["Si", 0.6667, 0.1667, 0.1647], ["Si", 0.8333, 0.5, 0.1647], ["Si", 0.0, 0.8333, 0.1647], ["Si", 0.0, 0.3333, 0.1647], ["C", 1.0, 0.5, 0.1783], ["C", 0.1667, 0.8333, 0.1783], ["C", 0.0, 0.0, 0.1783], ["C", 0.1667, 0.3333, 0.1783], ["C", 0.3333, 0.6667, 0.1783], ["C", 0.3333, 0.1667, 0.1783], ["C", 0.5, 0.5, 0.1783], ["C", 0.6667, 0.8333, 0.1783], ["C", 0.5, 1.0, 0.1783], ["C", 0.6667, 0.3333, 0.1783], ["C", 0.8333, 0.6667, 0.1783], ["C", 0.8333, 0.1667, 0.1783], ["Si", 1.0, 0.5, 0.2196], ["Si", 0.1667, 0.8333, 0.2196], ["Si", 0.0, 0.0, 0.2196], ["Si", 0.1667, 0.3333, 0.2196], ["Si", 0.3333, 0.6667, 0.2196], ["Si", 0.3333, 0.1667, 0.2196], ["Si", 0.5, 0.5, 0.2196], ["Si", 0.6667, 0.8333, 0.2196], ["Si", 0.5, 1.0, 0.2196], ["Si", 0.6667, 0.3333, 0.2196], ["Si", 0.8333, 0.6667, 0.2196], ["Si", 0.8333, 0.1667, 0.2196], ["C", 0.1667, 0.6667, 0.2334], ["C", 0.3333, 0.0, 0.2334], ["C", 0.1667, 0.1667, 0.2334], ["C", 0.3333, 0.5, 0.2334], ["C", 0.5, 0.8333, 0.2334], ["C", 0.5, 0.3333, 0.2334], ["C", 0.6667, 0.6667, 0.2334], ["C", 0.8333, 0.0, 0.2334], ["C", 0.6667, 0.1667, 0.2334], ["C", 0.8333, 0.5, 0.2334], ["C", 0.0, 0.8333, 0.2334], ["C", 0.0, 0.3333, 0.2334], ["H", 0.1667, 0.6667, 0.2567], ["H", 0.3333, 0.0, 0.2567], ["H", 0.1667, 0.1667, 0.2567], ["H", 0.3333, 0.5, 0.2567], ["H", 0.5, 0.8333, 0.2567], ["H", 0.5, 0.3333, 0.2567], ["H", 0.6667, 0.6667, 0.2567], ["H", 0.8333, 0.0, 0.2567], ["H", 0.6667, 0.1667, 0.2567], ["H", 0.8333, 0.5, 0.2567], ["H", 0.0, 0.8333, 0.2567], ["H", 0.0, 0.3333, 0.2567], ["O", 0.5763, 0.9361, 0.7395], ["O", 0.4125, 0.3524, 0.7278], ["O", 0.3419, 0.1586, 0.9654], ["O", 0.6146, 0.4757, 0.6839], ["O", 0.9356, 0.6782, 0.8651], ["O", 0.8562, 0.3969, 0.9011], ["Al", 0.4674, 0.3234, 0.9445], ["Ca", 0.3829, 0.8656, 0.8873], ["O", 0.9145, 0.6279, 0.9226], ["Al", 0.9991, 0.4418, 0.6691], ["Al", 0.3019, 0.2427, 0.8361], ["O", 0.0079, 0.2819, 0.6826], ["Al", 0.7796, 0.6845, 0.8679], ["O", 0.0783, 0.5485, 0.8535], ["O", 0.8811, 0.6822, 0.7525], ["O", 0.4609, 0.9149, 0.6908], ["Al", 0.669, 0.8498, 0.8348], ["O", 0.3955, 0.5408, 0.9117], ["O", 0.7488, 0.0073, 0.6783], ["O", 0.03, 0.0511, 0.9654], ["Al", 0.3072, 0.9668, 0.752], ["O", 0.7313, 0.7257, 0.9034], ["O", 0.8301, 0.8415, 0.8461], ["Al", 0.14, 0.6918, 0.8255], ["O", 0.2629, 0.7856, 0.742], ["O", 0.5583, 0.2005, 0.6873], ["O", 0.8132, 0.1547, 0.9648], ["O", 0.0164, 0.4905, 0.7442], ["O", 0.4742, 0.4789, 0.9643], ["Al", 0.5069, 0.5408, 0.6692], ["O", 0.1602, 0.835, 0.9636], ["Ca", 0.5572, 0.2316, 0.7847], ["O", 0.9984, 0.515, 0.9631], ["O", 0.357, 0.1593, 0.6348], ["O", 0.1934, 0.6041, 0.7977], ["Al", 0.5773, 0.0772, 0.7152], ["O", 0.1345, 0.9511, 0.7447], ["Al", 0.5625, 0.8859, 0.6621], ["O", 0.7534, 0.1013, 0.9113], ["O", 0.5915, 0.6264, 0.7486], ["O", 0.5209, 0.0105, 0.6353], ["Al", 0.9866, 0.9024, 0.824], ["O", 0.8439, 0.2472, 0.8523], ["Al", 0.7507, 0.4896, 0.6583], ["Al", 0.4222, 0.8021, 0.7226], ["O", 0.2763, 0.8537, 0.8429], ["O", 0.345, 0.6174, 0.7274], ["O", 0.4353, 0.1978, 0.8284], ["Al", 0.8383, 0.3504, 0.7488], ["O", 0.3189, 0.4492, 0.6779], ["Al", 0.1063, 0.9577, 0.6575], ["O", 0.1594, 0.3117, 0.6325], ["Al", 0.0645, 0.0022, 0.7133], ["O", 0.1607, 0.0561, 0.8325], ["Al", 0.5452, 0.3387, 0.8752], ["Al", 0.311, 0.611, 0.67], ["O", 0.0532, 0.7843, 0.807], ["Al", 0.7436, 0.2154, 0.8856], ["Al", 0.5473, 0.3267, 0.7129], ["Al", 0.9992, 0.5898, 0.8871], ["O", 0.517, 0.0116, 0.9633], ["O", 0.7982, 0.2736, 0.7847], ["Al", 0.769, 0.4447, 0.9301], ["O", 0.2793, 0.2458, 0.9247], ["Al", 0.1705, 0.0636, 0.9424], ["O", 0.6606, 0.329, 0.6337], ["Al", 0.5131, 0.1656, 0.6505], ["O", 0.626, 0.47, 0.7929], ["Al", 0.6994, 0.553, 0.7591], ["Al", 0.1687, 0.2826, 0.6692], ["Al", 0.2141, 0.4449, 0.8023], ["Al", 0.0926, 0.6766, 0.9422], ["Al", 0.2834, 0.3622, 0.8967], ["O", 0.6548, 0.3546, 0.9623], ["O", 0.7355, 0.0108, 0.8144], ["O", 0.985, 0.9926, 0.634], ["Al", 0.6473, 0.9875, 0.9428], ["O", 0.7727, 0.2031, 0.7229], ["O", 0.694, 0.3962, 0.7411], ["O", 0.1601, 0.1208, 0.6815], ["O", 0.044, 0.9321, 0.9189], ["Ca", 0.9809, 0.2122, 0.9319], ["O", 0.9962, 0.4775, 0.6324], ["Al", 0.4069, 0.5002, 0.7415], ["O", 0.5228, 0.8418, 0.9196], ["O", 0.5919, 0.7082, 0.8094], ["Ca", 0.7117, 0.8718, 0.7674], ["O", 0.3455, 0.6837, 0.6343], ["O", 0.1645, 0.6794, 0.9079], ["O", 0.3265, 0.6644, 0.965], ["O", 0.9378, 0.0463, 0.7251], ["O", 0.181, 0.3684, 0.9633], ["O", 0.8447, 0.169, 0.6305], ["O", 0.5113, 0.5079, 0.6327], ["O", 0.1141, 0.329, 0.8853], ["Al", 0.199, 0.5863, 0.7552], ["Ca", 0.0185, 0.6663, 0.7117], ["Al", 0.5603, 0.726, 0.9007], ["O", 0.0239, 0.8573, 0.6891], ["Al", 0.0031, 0.8311, 0.7717], ["O", 0.4609, 0.1169, 0.7368], ["O", 0.6241, 0.5165, 0.8547], ["O", 0.5742, 0.1914, 0.8779], ["O", 0.5913, 0.3979, 0.9136], ["O", 0.6811, 0.8607, 0.9637], ["Al", 0.8814, 0.7786, 0.9293], ["Al", 0.3041, 0.0075, 0.8238], ["Al", 0.8451, 0.1985, 0.8141], ["O", 0.0521, 0.3086, 0.8194], ["O", 0.8643, 0.4719, 0.6828], ["O", 0.3449, 0.0003, 0.7881], ["O", 0.5529, 0.7838, 0.8651], ["O", 0.5073, 0.7075, 0.6772], ["O", 0.3632, 0.3042, 0.8714], ["O", 0.9304, 0.9239, 0.7894], ["Al", 0.5512, 0.5337, 0.8186], ["O", 0.1615, 0.864, 0.6346], ["O", 0.1541, 0.5935, 0.6833], ["Al", 0.0338, 0.3656, 0.8558], ["O", 0.2538, 0.4469, 0.7659], ["Al", 0.837, 0.0178, 0.6452], ["Al", 0.8722, 0.1364, 0.7046], ["Al", 0.3422, 0.5254, 0.9495], ["O", 0.8196, 0.6397, 0.6345], ["O", 0.8281, 0.7026, 0.9643], ["O", 0.3476, 0.4146, 0.8202], ["O", 0.6744, 0.8621, 0.6323]]}, "structure_after_r2scan": {"lattice_angstrom": [[9.228, 5.328, 0.0], [-9.228, 5.328, 0.0], [0.0, 0.0, 45.853]], "sites_fractional": [["Si", 0.9981, 0.4925, 0.5979], ["Si", 0.1643, 0.8342, 0.5993], ["Si", 0.9953, 0.9932, 0.5967], ["Si", 0.1638, 0.327, 0.5983], ["Si", 0.3334, 0.666, 0.5989], ["Si", 0.3382, 0.1639, 0.5989], ["Si", 0.4997, 0.4985, 0.5982], ["Si", 0.6634, 0.8296, 0.5956], ["Si", 0.501, 0.9957, 0.5973], ["Si", 0.6662, 0.3309, 0.5965], ["Si", 0.8295, 0.6568, 0.5994], ["Si", 0.8351, 0.1683, 0.5958], ["C", 0.1656, 0.6659, 0.586], ["C", 0.3341, 0.9966, 0.5845], ["C", 0.1671, 0.1606, 0.5855], ["C", 0.3311, 0.4975, 0.5852], ["C", 0.4977, 0.8299, 0.5836], ["C", 0.4996, 0.3321, 0.584], ["C", 0.667, 0.6644, 0.5843], ["C", 0.8322, 0.9975, 0.5831], ["C", 0.6653, 0.1641, 0.5836], ["C", 0.8328, 0.4957, 0.5838], ["C", 0.9954, 0.8271, 0.5847], ["C", 0.002, 0.331, 0.5828], ["Si", 0.1666, 0.6667, 0.5437], ["Si", 0.3334, 0.9993, 0.5431], ["Si", 0.167, 0.1655, 0.5433], ["Si", 0.3326, 0.4996, 0.5434], ["Si", 0.4989, 0.8326, 0.5425], ["Si", 0.4997, 0.333, 0.5429], ["Si", 0.6671, 0.6661, 0.543], ["Si", 0.8335, 0.9995, 0.5422], ["Si", 0.6662, 0.1664, 0.5425], ["Si", 0.8331, 0.4994, 0.5428], ["Si", 0.9987, 0.8317, 0.5432], ["Si", 0.0007, 0.3332, 0.5424], ["C", 0.1667, 0.5, 0.5291], ["C", 0.3333, 0.8333, 0.5291], ["C", 0.1667, 1.0, 0.5291], ["C", 0.3333, 0.3333, 0.5291], ["C", 0.5, 0.6667, 0.5291], ["C", 0.5, 0.1667, 0.5291], ["C", 0.6667, 0.5, 0.5291], ["C", 0.8333, 0.8333, 0.5291], ["C", 0.6667, 1.0, 0.5291], ["C", 0.8333, 0.3333, 0.5291], ["C", 0.0, 0.6667, 0.5291], ["C", 0.0, 0.1667, 0.5291], ["Si", 0.1667, 0.5, 0.4878], ["Si", 0.3333, 0.8333, 0.4878], ["Si", 0.1667, 1.0, 0.4878], ["Si", 0.3333, 0.3333, 0.4878], ["Si", 0.5, 0.6667, 0.4878], ["Si", 0.5, 0.1667, 0.4878], ["Si", 0.6667, 0.5, 0.4878], ["Si", 0.8333, 0.8333, 0.4878], ["Si", 0.6667, 1.0, 0.4878], ["Si", 0.8333, 0.3333, 0.4878], ["Si", 0.0, 0.6667, 0.4878], ["Si", 0.0, 0.1667, 0.4878], ["C", 0.1667, 0.6667, 0.4741], ["C", 0.3333, 0.0, 0.4741], ["C", 0.1667, 0.1667, 0.4741], ["C", 0.3333, 0.5, 0.4741], ["C", 0.5, 0.8333, 0.4741], ["C", 0.5, 0.3333, 0.4741], ["C", 0.6667, 0.6667, 0.4741], ["C", 0.8333, 0.0, 0.4741], ["C", 0.6667, 0.1667, 0.4741], ["C", 0.8333, 0.5, 0.4741], ["C", 0.0, 0.8333, 0.4741], ["C", 0.0, 0.3333, 0.4741], ["Si", 0.1667, 0.6667, 0.4329], ["Si", 0.3333, 0.0, 0.4329], ["Si", 0.1667, 0.1667, 0.4329], ["Si", 0.3333, 0.5, 0.4329], ["Si", 0.5, 0.8333, 0.4329], ["Si", 0.5, 0.3333, 0.4329], ["Si", 0.6667, 0.6667, 0.4329], ["Si", 0.8333, 0.0, 0.4329], ["Si", 0.6667, 0.1667, 0.4329], ["Si", 0.8333, 0.5, 0.4329], ["Si", 0.0, 0.8333, 0.4329], ["Si", 0.0, 0.3333, 0.4329], ["C", 1.0, 0.5, 0.4193], ["C", 0.1667, 0.8333, 0.4193], ["C", 0.0, 0.0, 0.4193], ["C", 0.1667, 0.3333, 0.4193], ["C", 0.3333, 0.6667, 0.4193], ["C", 0.3333, 0.1667, 0.4193], ["C", 0.5, 0.5, 0.4193], ["C", 0.6667, 0.8333, 0.4193], ["C", 0.5, 1.0, 0.4193], ["C", 0.6667, 0.3333, 0.4193], ["C", 0.8333, 0.6667, 0.4193], ["C", 0.8333, 0.1667, 0.4193], ["Si", 1.0, 0.5, 0.378], ["Si", 0.1667, 0.8333, 0.378], ["Si", 0.0, 0.0, 0.378], ["Si", 0.1667, 0.3333, 0.378], ["Si", 0.3333, 0.6667, 0.378], ["Si", 0.3333, 0.1667, 0.378], ["Si", 0.5, 0.5, 0.378], ["Si", 0.6667, 0.8333, 0.378], ["Si", 0.5, 1.0, 0.378], ["Si", 0.6667, 0.3333, 0.378], ["Si", 0.8333, 0.6667, 0.378], ["Si", 0.8333, 0.1667, 0.378], ["C", 0.1667, 0.6667, 0.3643], ["C", 0.3333, 0.0, 0.3643], ["C", 0.1667, 0.1667, 0.3643], ["C", 0.3333, 0.5, 0.3643], ["C", 0.5, 0.8333, 0.3643], ["C", 0.5, 0.3333, 0.3643], ["C", 0.6667, 0.6667, 0.3643], ["C", 0.8333, 0.0, 0.3643], ["C", 0.6667, 0.1667, 0.3643], ["C", 0.8333, 0.5, 0.3643], ["C", 0.0, 0.8333, 0.3643], ["C", 0.0, 0.3333, 0.3643], ["H", 0.1667, 0.6667, 0.3409], ["H", 0.3333, 0.0, 0.3409], ["H", 0.1667, 0.1667, 0.3409], ["H", 0.3333, 0.5, 0.3409], ["H", 0.5, 0.8333, 0.3409], ["H", 0.5, 0.3333, 0.3409], ["H", 0.6667, 0.6667, 0.3409], ["H", 0.8333, 0.0, 0.3409], ["H", 0.6667, 0.1667, 0.3409], ["H", 0.8333, 0.5, 0.3409], ["H", 0.0, 0.8333, 0.3409], ["H", 0.0, 0.3333, 0.3409], ["Si", 0.9993, 0.5021, 0.9993], ["Si", 0.1656, 0.8343, 0.9997], ["Si", 0.0036, 0.0093, 0.0006], ["Si", 0.1672, 0.3384, 0.9996], ["Si", 0.3343, 0.6709, 0.0003], ["Si", 0.3342, 0.1635, 0.0023], ["Si", 0.4978, 0.4988, 0.0013], ["Si", 0.6695, 0.8386, 0.9988], ["Si", 0.5023, 0.0021, 0.9983], ["Si", 0.6683, 0.3374, 0.9998], ["Si", 0.8328, 0.6757, 0.9991], ["Si", 0.8293, 0.1655, 0.9997], ["C", 0.1659, 0.6683, 0.0134], ["C", 0.3335, 0.9975, 0.0137], ["C", 0.1713, 0.1735, 0.0141], ["C", 0.3337, 0.5027, 0.014], ["C", 0.5015, 0.8363, 0.0133], ["C", 0.5008, 0.3337, 0.0138], ["C", 0.6639, 0.6678, 0.013], ["C", 0.8349, 0.0026, 0.0141], ["C", 0.6658, 0.1706, 0.0134], ["C", 0.8337, 0.5053, 0.0125], ["C", 0.0014, 0.8388, 0.0133], ["C", 0.9987, 0.3345, 0.0127], ["Si", 0.1665, 0.667, 0.0547], ["Si", 0.3334, 0.9986, 0.0549], ["Si", 0.1673, 0.1681, 0.0551], ["Si", 0.3333, 0.5004, 0.0551], ["Si", 0.5004, 0.834, 0.0544], ["Si", 0.5004, 0.3333, 0.0552], ["Si", 0.6659, 0.6671, 0.0546], ["Si", 0.8334, 0.0002, 0.0548], ["Si", 0.6663, 0.1672, 0.0545], ["Si", 0.8334, 0.5008, 0.0543], ["Si", 0.0001, 0.8342, 0.0546], ["Si", 0.9996, 0.3333, 0.0544], ["C", 0.1667, 0.5, 0.0685], ["C", 0.3333, 0.8333, 0.0685], ["C", 0.1667, 1.0, 0.0685], ["C", 0.3333, 0.3333, 0.0685], ["C", 0.5, 0.6667, 0.0685], ["C", 0.5, 0.1667, 0.0685], ["C", 0.6667, 0.5, 0.0685], ["C", 0.8333, 0.8333, 0.0685], ["C", 0.6667, 1.0, 0.0685], ["C", 0.8333, 0.3333, 0.0685], ["C", 0.0, 0.6667, 0.0685], ["C", 0.0, 0.1667, 0.0685], ["Si", 0.1667, 0.5, 0.1098], ["Si", 0.3333, 0.8333, 0.1098], ["Si", 0.1667, 1.0, 0.1098], ["Si", 0.3333, 0.3333, 0.1098], ["Si", 0.5, 0.6667, 0.1098], ["Si", 0.5, 0.1667, 0.1098], ["Si", 0.6667, 0.5, 0.1098], ["Si", 0.8333, 0.8333, 0.1098], ["Si", 0.6667, 1.0, 0.1098], ["Si", 0.8333, 0.3333, 0.1098], ["Si", 0.0, 0.6667, 0.1098], ["Si", 0.0, 0.1667, 0.1098], ["C", 0.1667, 0.6667, 0.1236], ["C", 0.3333, 0.0, 0.1236], ["C", 0.1667, 0.1667, 0.1236], ["C", 0.3333, 0.5, 0.1236], ["C", 0.5, 0.8333, 0.1236], ["C", 0.5, 0.3333, 0.1236], ["C", 0.6667, 0.6667, 0.1236], ["C", 0.8333, 0.0, 0.1236], ["C", 0.6667, 0.1667, 0.1236], ["C", 0.8333, 0.5, 0.1236], ["C", 0.0, 0.8333, 0.1236], ["C", 0.0, 0.3333, 0.1236], ["Si", 0.1667, 0.6667, 0.1647], ["Si", 0.3333, 0.0, 0.1647], ["Si", 0.1667, 0.1667, 0.1647], ["Si", 0.3333, 0.5, 0.1647], ["Si", 0.5, 0.8333, 0.1647], ["Si", 0.5, 0.3333, 0.1647], ["Si", 0.6667, 0.6667, 0.1647], ["Si", 0.8333, 0.0, 0.1647], ["Si", 0.6667, 0.1667, 0.1647], ["Si", 0.8333, 0.5, 0.1647], ["Si", 0.0, 0.8333, 0.1647], ["Si", 0.0, 0.3333, 0.1647], ["C", 1.0, 0.5, 0.1783], ["C", 0.1667, 0.8333, 0.1783], ["C", 0.0, 0.0, 0.1783], ["C", 0.1667, 0.3333, 0.1783], ["C", 0.3333, 0.6667, 0.1783], ["C", 0.3333, 0.1667, 0.1783], ["C", 0.5, 0.5, 0.1783], ["C", 0.6667, 0.8333, 0.1783], ["C", 0.5, 1.0, 0.1783], ["C", 0.6667, 0.3333, 0.1783], ["C", 0.8333, 0.6667, 0.1783], ["C", 0.8333, 0.1667, 0.1783], ["Si", 1.0, 0.5, 0.2196], ["Si", 0.1667, 0.8333, 0.2196], ["Si", 0.0, 0.0, 0.2196], ["Si", 0.1667, 0.3333, 0.2196], ["Si", 0.3333, 0.6667, 0.2196], ["Si", 0.3333, 0.1667, 0.2196], ["Si", 0.5, 0.5, 0.2196], ["Si", 0.6667, 0.8333, 0.2196], ["Si", 0.5, 1.0, 0.2196], ["Si", 0.6667, 0.3333, 0.2196], ["Si", 0.8333, 0.6667, 0.2196], ["Si", 0.8333, 0.1667, 0.2196], ["C", 0.1667, 0.6667, 0.2334], ["C", 0.3333, 0.0, 0.2334], ["C", 0.1667, 0.1667, 0.2334], ["C", 0.3333, 0.5, 0.2334], ["C", 0.5, 0.8333, 0.2334], ["C", 0.5, 0.3333, 0.2334], ["C", 0.6667, 0.6667, 0.2334], ["C", 0.8333, 0.0, 0.2334], ["C", 0.6667, 0.1667, 0.2334], ["C", 0.8333, 0.5, 0.2334], ["C", 0.0, 0.8333, 0.2334], ["C", 0.0, 0.3333, 0.2334], ["H", 0.1667, 0.6667, 0.2567], ["H", 0.3333, 0.0, 0.2567], ["H", 0.1667, 0.1667, 0.2567], ["H", 0.3333, 0.5, 0.2567], ["H", 0.5, 0.8333, 0.2567], ["H", 0.5, 0.3333, 0.2567], ["H", 0.6667, 0.6667, 0.2567], ["H", 0.8333, 0.0, 0.2567], ["H", 0.6667, 0.1667, 0.2567], ["H", 0.8333, 0.5, 0.2567], ["H", 0.0, 0.8333, 0.2567], ["H", 0.0, 0.3333, 0.2567], ["O", 0.5666, 0.8943, 0.7369], ["O", 0.4081, 0.3179, 0.7272], ["O", 0.3416, 0.1515, 0.966], ["O", 0.6157, 0.4541, 0.6835], ["O", 0.9299, 0.66, 0.8652], ["O", 0.851, 0.3821, 0.9013], ["Al", 0.4657, 0.3146, 0.9452], ["Ca", 0.3759, 0.8381, 0.8857], ["O", 0.9119, 0.6163, 0.9225], ["Al", 0.9868, 0.4062, 0.6674], ["Al", 0.2927, 0.2067, 0.8363], ["O", 0.9952, 0.2454, 0.682], ["Al", 0.7715, 0.6613, 0.8684], ["O", 0.0675, 0.5215, 0.8535], ["O", 0.873, 0.6467, 0.7524], ["O", 0.442, 0.8816, 0.6894], ["Al", 0.6559, 0.8185, 0.8344], ["O", 0.3891, 0.5225, 0.9114], ["O", 0.7302, 0.9836, 0.6787], ["O", 0.0299, 0.0422, 0.9655], ["Al", 0.2967, 0.9259, 0.7506], ["O", 0.7254, 0.7084, 0.9035], ["O", 0.8172, 0.8128, 0.8458], ["Al", 0.1338, 0.6591, 0.8245], ["O", 0.2522, 0.7457, 0.7402], ["O", 0.5526, 0.1735, 0.687], ["O", 0.8131, 0.1516, 0.9647], ["O", 0.0073, 0.4538, 0.7442], ["O", 0.4707, 0.471, 0.9642], ["Al", 0.5042, 0.5169, 0.6701], ["O", 0.1597, 0.8315, 0.9631], ["Ca", 0.5414, 0.1931, 0.7835], ["O", 0.9977, 0.5109, 0.9634], ["O", 0.3618, 0.162, 0.6344], ["O", 0.1876, 0.5694, 0.7972], ["Al", 0.5666, 0.0397, 0.714], ["O", 0.1236, 0.9136, 0.7439], ["Al", 0.5327, 0.8498, 0.6592], ["O", 0.7483, 0.0847, 0.9115], ["O", 0.5818, 0.5892, 0.7492], ["O", 0.5127, 0.9997, 0.6343], ["Al", 0.974, 0.8655, 0.8243], ["O", 0.8353, 0.2208, 0.8528], ["Al", 0.7565, 0.4773, 0.6577], ["Al", 0.413, 0.7606, 0.7197], ["O", 0.2691, 0.8198, 0.8417], ["O", 0.3356, 0.578, 0.728], ["O", 0.4199, 0.1578, 0.8267], ["Al", 0.8284, 0.3159, 0.7492], ["O", 0.3157, 0.4157, 0.6779], ["Al", 0.0767, 0.9222, 0.6577], ["O", 0.155, 0.3148, 0.6336], ["Al", 0.0513, 0.9668, 0.7134], ["O", 0.148, 0.0204, 0.8325], ["Al", 0.5417, 0.3225, 0.8766], ["Al", 0.3012, 0.5725, 0.6673], ["O", 0.0433, 0.7491, 0.8069], ["Al", 0.7385, 0.1989, 0.8861], ["Al", 0.5481, 0.3022, 0.712], ["Al", 0.9948, 0.572, 0.8869], ["O", 0.5143, 0.0044, 0.9632], ["O", 0.787, 0.2408, 0.7851], ["Al", 0.7681, 0.4336, 0.9306], ["O", 0.2777, 0.2297, 0.9247], ["Al", 0.1689, 0.0484, 0.943], ["O", 0.6588, 0.3198, 0.6334], ["Al", 0.5097, 0.1547, 0.6501], ["O", 0.6173, 0.435, 0.7934], ["Al", 0.692, 0.5186, 0.7597], ["Al", 0.1602, 0.2526, 0.6689], ["Al", 0.205, 0.4081, 0.8021], ["Al", 0.0917, 0.6695, 0.9421], ["Al", 0.2792, 0.3418, 0.8963], ["O", 0.6546, 0.3496, 0.9628], ["O", 0.7219, 0.9802, 0.8145], ["O", 0.9699, 0.9788, 0.6344], ["Al", 0.6399, 0.9742, 0.9427], ["O", 0.7613, 0.1689, 0.7237], ["O", 0.6863, 0.3634, 0.741], ["O", 0.1442, 0.0863, 0.681], ["O", 0.0404, 0.9211, 0.9188], ["Ca", 0.9763, 0.1904, 0.9325], ["O", 0.9843, 0.4687, 0.6323], ["Al", 0.3976, 0.4617, 0.7418], ["O", 0.5178, 0.8253, 0.9194], ["O", 0.5802, 0.6749, 0.8095], ["Ca", 0.6976, 0.8347, 0.7671], ["O", 0.3557, 0.6858, 0.635], ["O", 0.1597, 0.6642, 0.9077], ["O", 0.3251, 0.6556, 0.9647], ["O", 0.9256, 0.0116, 0.7252], ["O", 0.1771, 0.3587, 0.9632], ["O", 0.8381, 0.1612, 0.631], ["O", 0.5091, 0.5044, 0.633], ["O", 0.1093, 0.3077, 0.8852], ["Al", 0.1912, 0.5487, 0.7547], ["Ca", 0.0144, 0.6327, 0.7117], ["Al", 0.5539, 0.7071, 0.9011], ["O", 0.003, 0.8199, 0.6892], ["Al", 0.9938, 0.7965, 0.7715], ["O", 0.4518, 0.0755, 0.7365], ["O", 0.6184, 0.4929, 0.8549], ["O", 0.5702, 0.1762, 0.878], ["O", 0.5887, 0.3847, 0.9141], ["O", 0.6803, 0.8553, 0.9637], ["Al", 0.8781, 0.7662, 0.9291], ["Al", 0.289, 0.9697, 0.8223], ["Al", 0.8338, 0.1675, 0.8148], ["O", 0.0416, 0.2779, 0.8197], ["O", 0.8582, 0.4427, 0.6826], ["O", 0.329, 0.9577, 0.7869], ["O", 0.5414, 0.7562, 0.865], ["O", 0.4937, 0.6786, 0.6782], ["O", 0.358, 0.2795, 0.8711], ["O", 0.9179, 0.8855, 0.7893], ["Al", 0.5426, 0.5014, 0.8185], ["O", 0.1569, 0.8571, 0.6342], ["O", 0.1463, 0.5526, 0.6817], ["Al", 0.0251, 0.3389, 0.8558], ["O", 0.2421, 0.4048, 0.7659], ["Al", 0.821, 0.0061, 0.6459], ["Al", 0.8592, 0.1024, 0.7051], ["Al", 0.3365, 0.514, 0.9493], ["O", 0.8203, 0.6317, 0.6348], ["O", 0.8276, 0.6957, 0.9644], ["O", 0.3393, 0.3795, 0.82], ["O", 0.6642, 0.8501, 0.6317]]}, "definitions": "The barrier for holes is the channel's valence edge less the insulator's, and that for electrons is the insulator's conduction edge less the channel's. By our own rule, the glass's valence edge passes over one filled level for every 20 anions, which in oxides usually puts it 0.2 to 0.7 eV under the highest, and with nitrogen can put it further. Its conduction edge passes over up to as many empty levels that are spread over fewer than ten atoms.", "run_times": ["r²SCAN and HSE06 on the channel's crystal (8 atoms): 8 s on 16 vCPUs (Intel Xeon).", "melt, quench and vibrations of the glass with PET-MAD, 6 runs (125 atoms): 3,064 to 3,245 s each on 4 vCPUs (AMD EPYC).", "r²SCAN relaxation of the glass in the DFT code, 6 runs (125 atoms): 121 to 544 s each on 16 vCPUs (AMD EPYC).", "levels of the glass in the DFT code, once with HSE06 and twice with dielectric-dependent PBE0, 6 runs (125 atoms): 179 to 250 s each on 16 vCPUs (AMD EPYC).", "melt and quench of the insulator on the channel with PET-MAD, 10 runs (295 atoms): 1,305 to 1,521 s each on 16 vCPUs (AMD EPYC).", "r²SCAN relaxation of the stack in the DFT code, 10 runs (391 atoms): 175 to 639 s each on 16 vCPUs (AMD EPYC, Intel Xeon)."]}